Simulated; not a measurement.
{"formula": "Zr6PtSb2", "space_group": "P-62m", "property": "electron–phonon coupling and superconductivity", "method": {"name": "Harmonic phonons and their coupling to the electrons by linear response in PBEsol, with spin–orbit coupling, and then the isotropic Eliashberg equations, with an assumed μ* of 0.13, the conventional value (arXiv:cond-mat/9604124), which we take at the phonons' root mean square energy", "program": "dft", "known_error": "In our tests on 11 heavy superconductors it gave 0.4 to 3.4 times the measured transition temperatures, and typically 0.8 times."}, "notes": ["The mesh of phonons stands for a supercell 15 Å wide. The electrons' smearing of 0.4 eV, with which the phonons were calculated, can hide a weak charge-density wave. For the sums over the Fermi surface, the phonons and their coupling were interpolated onto a much denser mesh.", "A transition temperature of zero means that none was found down to 0.1 K.", "Our own script gets the gap at 0 K, which is Δ and not 2Δ, from the isotropic transition by Mitrović's fit, the coherence length from that gap, and the penetration depth from λ and the plasma energy, as means over directions for a crystal without defects.", "It's in PBEsol since the DFT code's linear response in r²SCAN doesn't take spin–orbit coupling."], "caution": "Some of these results are doubtful; see the notes after them.", "values": {"electron_phonon_coupling_lambda": 0.37, "lambda_by_the_element_that_moves": {"Zr": 0.23, "Pt": 0.07, "Sb": 0.08}, "three_lowest_branches_share_of_lambda_percent": 28, "most_strongly_coupled_share_of_the_zone_that_gives_half_of_lambda_percent": 39, "superconducting_temperature_K": 0.15, "superconducting_temperature_at_other_mu_star_K": {"0.10": 0.42, "0.16": 0}, "superconducting_temperature_anisotropic_K": 0.18, "superconducting_temperature_by_mcmillans_formula_K": 0.17, "superconducting_temperature_by_allen_and_dynes_formula_K": 0.18, "superconducting_gap_meV": 0.023, "london_penetration_depth_nm": 72, "coherence_length_nm": 2300, "sommerfeld_coefficient_with_phonon_enhancement_mJ_per_K2_per_mol_of_formula_units": 20, "states_of_both_spins_at_fermi_level_per_eV_per_atom": 0.7, "plasma_energy_eV": 3.2, "root_mean_square_fermi_speed_1e6_m_per_s": 0.34, "coupling_weighted_logarithmic_mean_phonon_energy_meV": 14, "coupling_weighted_root_mean_square_phonon_energy_meV": 17, "lambda_times_mean_square_phonon_energy_meV2": 100, "phonon_energy_below_which_half_of_lambda_lies_meV": 16, "highest_phonon_energy_meV": 29}, "structure": {"cell": {"a": 7.847, "c": 3.715}, "sites": [["Zr", "3f", 0.4059, 0, 0], ["Zr", "3g", 0.7498, 0, 0.5], ["Pt", "1a", 0, 0, 0], ["Sb", "2d", "1/3", "2/3", 0.5]], "relaxed_in": "r²SCAN", "starting_structure": "a calculated one from the Materials Project"}, "ground_state": {"method": "r²SCAN", "program": "dft", "energy_above_hull_meV_per_atom": 0, "magnetic_order": "none"}, "notes_on_the_results": {"notes": ["The values aren't for the structure given, but for the one to which it relaxes again in PBEsol without spin–orbit coupling, where its volume is 3.1% smaller.", "The anisotropic transition temperature is from equations that let the gap vary over the Fermi surface, and follow the density of states away from the Fermi level. At a quarter of that temperature, the middle 90% of the states at the Fermi level have gaps of 0.017 to 0.034 meV, a spread of 65% of their mean. With a transition under 1 K, that spread is unsure, and isn't among the values.", "With an eighth of the points on the mesh for the Fermi surface, λ comes out 5% lower, and the transition 0.2 K lower. The full mesh's density of states is within 3% of the converged one. The phonons' own mesh wasn't refined."]}, "run_times": {"this_property": ["PBEsol single point, 2 runs (9 atoms): 9 s (54 k-points) and 19 s (686 k-points) on 4 vCPUs (AMD EPYC).", "PBEsol relaxation (9 atoms, 250 k-points, 6 steps): 25 s on 4 vCPUs (AMD EPYC).", "PBEsol+SOC DFPT electron–phonon coupling with its ground state, Boltzmann resistivity and Eliashberg equations (9 atoms, 128 k-points, 16-point q-mesh, 3,456-point fine k- and q-mesh): 5.1 h on 60 vCPUs (AMD EPYC).", "Together these used 303 vCPU-hours."]}}